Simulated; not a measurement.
{"formula": "Rh2Al9", "space_group": "P2_1/c", "property": "vacancy", "of": {"defect": "Rh vacancy", "charge": 0}, "method": {"name": "r²SCAN supercell, relaxed in a fixed cell", "program": "dft", "known_error": "In 25 pure metals the vacancy's energy was 0.3 eV from the measured one on average and up to 1.1 eV off; no alloy or metallic compound was checked, and of magnetic compounds only two oxides, whose O vacancies were 0.3 and 0.9 eV too high."}, "notes": ["It is in a supercell of 88 atoms that repeats every 12.1 Å.", "In the compound the chemical potential of Rh is at most its element's, and wherever it is lower, the vacancy costs less by as much."], "values": {"formation_energy_with_its_atom_put_in_its_element_eV": 3.95, "the_same_with_no_atom_moved_eV": 4.22, "element_as": "fcc Rh (space group Fm-3m)", "change_of_net_moment_muB": 0.0}, "structure": {"cell": {"a": 6.322, "b": 6.422, "c": 8.677, "beta": 95.13}, "sites": [["Rh", "4e", 0.2638, 0.1229, 0.8313], ["Al", "2a", 0, 0, 0], ["Al", "4e", 0.0966, 0.7121, 0.2264], ["Al", "4e", 0.2133, 0.1064, 0.5396], ["Al", "4e", 0.3883, 0.6956, 0.4965], ["Al", "4e", 0.4018, 0.0226, 0.2698]], "relaxed_in": "r²SCAN", "starting_structure": "a measured one from the Crystallography Open Database"}, "ground_state": {"method": "r²SCAN", "program": "dft", "energy_above_hull_meV_per_atom": 0, "magnetic_order": "none"}, "notes_on_the_results": {"notes": ["Relaxing moves the nearest atoms: 9 Al by between 0.15 Å inwards and 0.04 Å outwards.", "A learned potential (PET-OMat) gave DFT its first guess, and found no other low minimum by pushing the atoms around this vacancy."]}, "run_times": {"this_property": ["The learned potential PET-OMat, relaxations of a supercell with a vacancy (87 atoms, 1 defect position): 36 s on 16 vCPUs (Intel Xeon).", "r²SCAN relaxation in a fixed cell, 2 runs (16 k-points): 2.2 min (88 atoms, 3 steps) and 9.9 min (87 atoms, 5 steps) on 16 vCPUs (AMD EPYC).", "r²SCAN single point, 6 runs: from 33 s (22 atoms, 480 k-points) to 18 min (87 atoms, 120 k-points) on 16 vCPUs (AMD EPYC), summing to 52 min.", "r²SCAN single point (22 atoms, 64 k-points): 25 s on 4 vCPUs (AMD EPYC).", "Together these used 17 vCPU-hours.", "Its runs, timed or not, include those on the perfect crystal, but not any shared ones behind its element's energy."]}}